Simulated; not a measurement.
{"formula": "VCrB3", "space_group": "Cmcm", "property": "Bader charges", "method": {"name": "r²SCAN, with Bader's analysis of the density", "program": "our DFT code", "known_error": "In our tests on over 100 crystals, our DFT code's and VASP's mean charges of an element differed by 0.01 e in the median, and by about 0.3 e at most, in perchlorates, where our DFT code's match a calculation with all the electrons."}, "notes": ["Sites are numbered by element in the order of the structure's list, and are given only where an element's atoms differ by 0.05 e or more.", "A Bader charge is not an oxidation state: in a salt it's usually smaller, and in an alloy it also counts how the atoms share the space.", "Our own script averages the atoms' charges, and gives any maximum of the density on a bond between two like atoms of a non-metal or metalloid to those atoms.", "Electrons between the atoms, as in an electride, count as an atom's unless the density has a maximum there.", "The remaining notes are on the crystal's structure and ground state.", "r²SCAN puts the magnetic metals Cr, Fe and Co too low in energy beside many of their compounds, so one that has been made can seem unstable, most of all where that element is among its competing phases.", "r²SCAN can give a metal moments that are too large, or that the real one lacks, and can choose the wrong order."], "values": {"mean_charges_e": {"V": 1.09, "Cr": 1.11, "B": -0.74}, "charges_of_unlike_sites_e": {"B1": -0.94, "B2": -0.56, "B3": -0.7}, "mean_basin_volumes_Å3": {"V": 8.8, "Cr": 8.2, "B": 8.0}}, "structure": {"cell": {"a": 3.053, "b": 18.215, "c": 2.952}, "sites": [["V", "4c", 0, 0.2045, 0.25], ["Cr", "4c", 0, 0.9283, 0.25], ["B", "4c", 0, 0.3311, 0.25], ["B", "4c", 0, 0.5235, 0.25], ["B", "4c", 0, 0.617, 0.25]], "relaxed_in": "r²SCAN", "starting_structure": "a calculated one from the Alexandria database"}, "ground_state": {"method": "r²SCAN", "program": "our DFT code", "energy_above_hull_meV_per_atom": 61, "magnetic_order": "antiferromagnetic"}, "notes_on_the_results": {"notes": ["The remaining notes are on the crystal's structure and ground state.", "The crystal lies 61 meV per atom above another structure of this formula, one from Alexandria in space group Cmcm too but with its atoms arranged differently."]}, "run_times": {"this_property": ["Our DFT code, r²SCAN single point with Bader charges (20 atoms, 960 k-points, spin-polarised): 2.0 min on 16 vCPUs (AMD EPYC)."]}}